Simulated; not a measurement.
{"formula": "Ca2AuSn", "space_group": "Fm-3m", "property": "Mössbauer parameters", "of": {"nucleus": "119Sn"}, "method": {"name": "r²SCAN", "program": "dft", "known_error": "In our tests its isomer shifts missed 27 measured ones by 0.12 mm/s on average, and its splittings were typically a quarter off, and too large for tin(II)."}, "notes": ["The parameters are for atoms at rest. Velocities are for the γ ray of 23.87 keV.", "The isomer shift is against CaSnO₃ or SnO₂, from the density at the nucleus by a straight line that is fitted to the measured shifts of 27 sites. How well it ranks similar crystals hasn't been tested.", "The values leave out spin–orbit coupling."], "caution": "The crystal's structure or ground state is in some doubt; see the notes after the results.", "structure": {"cell": {"a": 7.45}, "sites": [["Ca", "8c", 0.25, 0.25, 0.25], ["Au", "4a", 0, 0, 0], ["Sn", "4b", 0.5, 0.5, 0.5]], "relaxed_in": "r²SCAN", "starting_structure": "a calculated one from the Alexandria database"}, "values": {"sites": {"Sn": {"isomer_shift_mm_per_s": 2.11, "quadrupole_splitting_mm_per_s": 0}}}, "ground_state": {"method": "r²SCAN", "program": "dft", "energy_above_hull_meV_per_atom": 50, "magnetic_order": "none"}, "notes_on_the_results": {"notes": ["By Löwdin's projections, Sn's valence shell holds 1.48 s and 3.42 p electrons. These counts move charge from anions to cations, so they compare only between sites with like neighbours, and to about 0.03 electron. In a few test crystals an s electron was worth about +3.6 mm/s of shift, and a p electron −0.4.", "The remaining notes are on the crystal's structure and ground state.", "Another structure of this formula, one from Alexandria in space group P4/mmm, lies 14 meV per atom below the crystal."]}, "run_times": {"this_property": ["r²SCAN single point with electric field gradients, 2 runs (4 atoms): 14 s (16×16×16 k-mesh) and 30 s (21×21×21 k-mesh) on 4 vCPUs (Intel Xeon).", "r²SCAN single point (4 atoms, 13×13×13 k-mesh): 12 s on 4 vCPUs (Intel Xeon).", "Together these used 3.7 vCPU-minutes."]}}